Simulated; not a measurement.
{"formula": "Mg2CdCl6", "space_group": "C2/m", "property": "refractive index and optical absorption", "method": {"name": "r²SCAN+rVV10 by independent particles, moved to HSE06's gap, without excitons, local fields, phonons or spin–orbit coupling", "program": "dft", "known_error": "In our tests on 54 crystals with direct gaps over 1.2 eV, it missed the refractive index measured below the gap by 3% on average, while Abbe numbers were about a quarter too high, and absorption near the edge was often only half the measured."}, "notes": ["Local fields would lower the index and the absorption most for light polarised perpendicular to its layers. In our tests on four layered semiconductors, that index less the one within the layers was 0.2 to 0.6 too high, so a large birefringence may be half the real one, and a small one many times too small or of the wrong sign.", "The onsets rest on HSE06's gap, which is too narrow in such halides, and leave out excitons, which lower a real edge and so take back part of that error. In our tests on five, that gap lay from 1.5 eV under the measured edge of absorption to 0.3 above it.", "The remaining notes are on the crystal's structure and ground state.", "The gap of a halide in r²SCAN+rVV10 is typically 25 to 35% too narrow, by our tests."], "values": {"refractive_index_at_long_wavelengths": 1.75, "electronic_permittivity": 3.07, "refractive_index_at_589_nm": 1.77, "refractive_index_at_589_nm_by_polarisation": {"at 37° from a": 1.75, "along b": 1.78, "at 48° from c": 1.79}, "birefringence_at_long_wavelengths": 0.037, "birefringence_at_589_nm": 0.039, "abbe_number": 46, "onset_of_direct_absorption_at_1_per_μm_eV": 5.87, "onset_above_band_gap_eV": 0.22, "onset_of_direct_absorption_at_10_per_μm_eV": 6.42, "direct_absorption_at_589_nm_per_μm": 0, "efficiency_of_an_ideal_solar_cell_0.5_μm_thick_by_direct_absorption_percent": 0.0}, "structure": {"cell": {"a": 15.804, "b": 3.687, "c": 7.27, "beta": 101.3}, "sites": [["Mg", "4i", 0.3313, 0, 0.6635], ["Cd", "2a", 0, 0, 0], ["Cl", "4i", 0.1696, 0, 0.1015], ["Cl", "4i", 0.1704, 0, 0.573], ["Cl", "4i", 0.4933, 0, 0.7427]], "relaxed_in": "r²SCAN+rVV10", "starting_structure": "a calculated one from the Alexandria database"}, "ground_state": {"method": "r²SCAN+rVV10", "program": "dft", "energy_above_hull_meV_per_atom": 7, "magnetic_order": "none"}, "notes_on_the_results": {"notes": ["Every transition is moved up by 0.79 eV, which makes the least direct gap 5.76 eV, as in HSE06. The band gap in HSE06 is 5.64 eV, and without phonons nothing is absorbed between the two.", "The transition across r²SCAN+rVV10's least direct gap, at Γ, is forbidden or nearly so: its Kane energy 2|p|²/m is under 0.01 eV. The first transition at that point whose mean Kane energy is 1 eV or more lies 0.03 eV higher.", "Some polarisation reaches 1 per μm at 5.80 eV, and at 6.10 eV all of them do, a spread of 0.30 eV. The first polarisation lies at 35° from c and the last along b, 90° apart.", "Up to 13 eV, the mean ε₂, smoothed by 0.1 eV, has peaks of 2.0 at 7.9 eV, 5.5 at 9.8 eV and 5.9 at 11.4 eV."]}, "run_times": {"this_property": ["HSE06 single point with band energies (9 atoms, 30 k-points, bands at 6 k-points): 14 s on 16 vCPUs (Intel Xeon).", "r²SCAN+rVV10 single point with independent-particle optics (9 atoms, 96 k-points, 48-point k-mesh for the optics, 80 bands, k·p interpolation between the k-points): 61 s on 4 vCPUs (Intel Xeon).", "r²SCAN+rVV10 single point with independent-particle optics (9 atoms, 96 k-points, 1 k-point for the optics, 23 empty bands): 32 s on 4 vCPUs (Intel Xeon).", "Together these used 9.9 vCPU-minutes."]}}